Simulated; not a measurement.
{"subject": "Diffusion of one Ni adatom on W(100)", "series": ["Adatoms on W(100), in which the adatom changes", "Ni adatoms on metals' bcc (100) faces, in which the substrate's metal changes"], "substrate": "The cell has W₉₆ and one adatom, in 12.65 × 12.65 Å at 90°, and is 23.4 Å high. It was cut from the bcc crystal (a = 3.162 Å in r²SCAN+rVV10), and its lowest 32 atoms are held. The clean slab was relaxed in each semilocal method, also from one random shake, after which it distorted by up to 0.27 Å in r²SCAN+rVV10 (which lowers the cell by 1.60 eV). Each method keeps its own lowest structure, and the others' began from r²SCAN+rVV10's. No other reconstruction was tried, whatever the real face does.", "method": {"r²SCAN+rVV10": "Plane-wave PAW in the DFT code, with a cutoff of 510 eV (the middle of a smooth one), 3 × 3 k-points centred on Γ, Gaussian smearing of 0.15 eV extrapolated to zero, and a dipole correction. Spin is collinear, with a free moment. Each site and saddle is converged to 0.03 eV/Å on DFT's own forces, and each saddle's DFT curvature along its path is negative or nearly zero, unless a doubt says otherwise. Forces had an SCF tolerance of 1e-6 eV an atom, which is looser than the default. Each energy had the default, and the program's search for lower electronic states. In a magnetic slab that search keeps the order of the slab's moments.", "PBEsol": "Converged in the same way at its own lattice constant (-0.2%), with a cutoff of 420 eV. Its points began at r²SCAN+rVV10's, and it had no search of its own for other sites or paths.", "RPBE": "Converged in the same way at its own lattice constant (+1.1%), with a cutoff of 420 eV. r²SCAN+rVV10's points didn't give its barriers, so it had a search of its own, from those paths.", "search": "The learned potential PET-OMat-S v1.0.0, corrected to this case's 44 r²SCAN+rVV10 points, proposed the structures. From 9 unlike places it found 1 site and traced 2 paths between sites, and 3 exchanges with one surface atom, of which DFT followed the lowest if it came within about 0.6 eV of the hops. Every energy here is DFT's, but which sites a saddle joins, and the stability of each point in other directions, rest on that corrected potential.", "left_out": "The energies have no zero-point or thermal part, and no spin–orbit coupling. The cell is neutral, and the surface has no defects but those named."}, "known_errors": ["Against 87 measured barriers on flat faces, mostly of metals, r²SCAN+rVV10's median error is 26% (0.08 eV), more often too high than too low, which misses our mark of 20%. Between cases that share an adatom or a substrate and differ by over 0.1 eV, it has the right order in 169 of 186 pairs, with a mean error of 47% of the mean difference. The measurements have errors too, and those of different laboratories sometimes differ severalfold. On the 67 that all three have, the median errors are 25% in r²SCAN+rVV10, 26% in PBEsol and 19% in RPBE.", "Against 26 measured adsorption energies of metal atoms, nearly all on metals, r²SCAN+rVV10's median error is 26% (0.53 eV; always guessing the measured median gives 15%), and it binds too strongly in 21. That misses our mark of 10%.", "A harder search from other starts, begun on another potential, was made for 24 random cases of this sort. It changed none of 31 barriers by over 0.03 eV, and 2 more had a value in only one of the searches. Rearranged structures are only met by chance, and it met one over 0.1 eV below the usual search's lowest in 1 of those cases. In one its lowest site was 1.6 eV (20%) higher.", "In 15 random cases on flat metals, two more layers with a finer k-mesh and more vacuum changed barriers by a mean of 0.01 eV (2% of their mean size) and at most 0.03 eV, and adsorption energies by a mean of 0.04 eV (1% or less of their mean size) and at most 0.14 eV. In 1 case the larger cell gave no barrier. In one more the two cells' lowest sites were unlike structures, 2.8 eV apart.", "In 11 random cases on flat metals, a wider cell changed barriers by a mean of 0.01 eV (3% of their mean size) and at most 0.07 eV, and adsorption energies by a mean of 0.04 eV (1% of their mean size) and at most 0.11 eV. In one more the two cells' lowest sites were unlike structures, 1.1 eV apart."], "meanings": "An adsorption energy is from the clean slab and the free atom, and is negative where the atom binds. A barrier for hopping is the highest saddle on the lowest route that was found from the adatom's lowest site to a copy of it, less that site's energy. A structure counts as rearranged, and not as a site, if an atom of the slab has left its place, or if the adatom lies over 2 Å below where it would touch the slab from above (by covalent radii). In an exchange the adatom takes a surface atom's place, and that atom becomes the adatom. Its barrier also counts from the lowest site.", "doubts": ["Some of these results are doubtful; see the notes after them."], "energies_eV": {"barrier for hopping, in the easiest direction": {"r²SCAN+rVV10": 1.078, "PBEsol": 1.22, "RPBE": 0.865}, "barrier for exchange with a surface atom": {"r²SCAN+rVV10": 1.572, "PBEsol": 1.496}, "adsorption energy": {"r²SCAN+rVV10": -5.098, "PBEsol": -5.903, "RPBE": -4.581}}, "not_found": ["The barrier for exchange with a surface atom isn't given in RPBE, as RPBE's lowest route misses r²SCAN+rVV10's saddle, though it converged that at 1.39 eV. That route's top lies 1.50 eV above the site."], "agreement_between_methods": ["The barrier for hopping spans 0.355 eV among these 3 methods, or 34% of their mean size.", "The adsorption energy spans 1.322 eV among these 3 methods, or 25% of their mean size.", "The separate search in RPBE found the directions unlike, with a barrier of 0.908 eV in any but the easiest.", "Of the easiest hop and exchange, the easiest hop is lower in r²SCAN+rVV10 and PBEsol.", "They agree on the sign of each energy that more than one of them gives."], "rates_per_second": {"about": "At 25, 100, 250 and 400 °C, for crossing one copy of that saddle from the site that its barrier counts from, by transition-state theory with no tunnelling or recrossing. Every method takes r²SCAN+rVV10's prefactors, which treat the adatom alone, on a held slab, as a quantum harmonic oscillator. The prefactors haven't been checked against measurements, and an error of 0.1 eV in a barrier changes a rate 49-fold at 25 °C and 5.6-fold at 400 °C.", "hopping, in the easiest direction": {"prefactor": "4.2e12, 4.2e12, 4.2e12, 4.2e12 (from vibrations of 4.1, 4.5 and 6.1 THz at the site, and 4.1 and 6.6 THz across the saddle)", "r²SCAN+rVV10": "2.5e-6, 1.2e-2, 1.7e2, 3.5e4", "PBEsol": "1.0e-8, 1.4e-4, 7.4e0, 3.1e3", "RPBE": "1.0e-2, 8.7e0, 1.9e4, 1.4e6", "fastest_over_slowest": "1.0e6, 6.2e4, 2.6e3, 4.5e2"}, "exchange with a surface atom": {"prefactor": "4.2e12, 4.2e12, 4.2e12, 4.2e12 (assumed to be that for hopping in the easiest direction, so these rates may be tenfold off or more)", "r²SCAN+rVV10": "1.1e-14, 2.5e-9, 3.0e-3, 7.1e0", "PBEsol": "2.2e-13, 2.6e-8, 1.6e-2, 2.6e1", "fastest_over_slowest": "19, 11, 5.4, 3.7"}}, "routes_in_r²SCAN+rVV10": {"barrier for hopping, in the easiest direction": "Routes of this height span the whole plane. On the corrected potential one of them has 2 moves, of 3.0 and 3.0 Å, and advances by (3.2, 3.2) Å.", "barrier for exchange with a surface atom": "On the corrected potential the W atom that is pushed out ends 4.5 Å from where the adatom was."}, "sites_and_saddles_in_r²SCAN+rVV10": {"lowest site": {"place": "a fourfold hollow", "nearest_neighbours_A": "1 W at 2.49, 1 W at 2.50, 1 W at 2.54, 2 W at 2.55", "height_over_the_clean_slab's_outermost_atom_A": 1.0, "most_displaced_atom_of_the_slab": "W, by 0.20 Å", "adatom's_Bader_charge_e": -0.69, "adatom's_Hirshfeld_moment_muB": -0.02, "cell's_moment_muB": 12.87, "change_in_the_work_function_eV": 0.07, "atoms_around_the_adatom_A": "Ni 0.00 0.00 0.00; W 0.08 -0.08 -2.49; W 1.61 -1.61 -1.02; W -1.66 1.66 -0.96; W -1.50 -1.81 -0.99; W 1.81 1.50 -0.99; W -3.06 -0.11 -2.48; W 0.11 3.06 -2.48; W 3.24 -0.08 -2.44; W 0.08 -3.24 -2.44"}, "saddle of the hop": {"energy_over_the_lowest_site_eV": 1.078, "place": "a bridge", "nearest_neighbours_A": "2 W at 2.38", "height_over_the_clean_slab's_outermost_atom_A": 1.78, "most_displaced_atom_of_the_slab": "W, by 0.17 Å", "adatom's_Bader_charge_e": -0.39, "adatom's_Hirshfeld_moment_muB": -0.01, "cell's_moment_muB": 0.1, "change_in_the_work_function_eV": -0.09, "adatom's_rough_share_of_the_motion_along_the_path": 0.96, "atoms_around_the_adatom_A": "Ni 0.00 0.00 0.00; W -1.60 0.16 -1.75; W 1.60 -0.16 -1.75; W -1.39 2.86 -1.74; W 1.39 -2.87 -1.74; W 0.03 1.57 -3.32; W -0.03 -1.57 -3.32; W 1.40 3.31 -1.78; W -1.40 -3.31 -1.78"}, "saddle of the exchange": {"energy_over_the_lowest_site_eV": 1.572, "nearest_neighbours_A": "1 W at 2.42, 1 W at 2.44, 1 W at 2.61, 1 W at 2.63, 1 W at 2.85", "height_over_the_clean_slab's_outermost_atom_A": 0.46, "most_displaced_atom_of_the_slab": "W, by 1.68 Å, with its neighbours 1 W at 2.43, 1 Ni at 2.44, 1 W at 2.57, 1 W at 2.68, 1 W at 2.87 Å", "adatom's_Bader_charge_e": -0.51, "adatom's_Hirshfeld_moment_muB": 0.0, "cell's_moment_muB": 13.0, "change_in_the_work_function_eV": 0.04, "adatom's_rough_share_of_the_motion_along_the_path": 0.48, "atoms_around_the_adatom_A": "Ni 0.00 0.00 0.00; W 1.11 0.80 -1.99; W -1.53 -1.89 0.25; W -0.63 2.50 -0.45; W 2.50 -0.67 -0.47; W -2.01 0.71 -1.89; W 1.03 -2.36 -1.84; W 2.85 2.19 -0.48; W -0.47 -0.81 -3.53; W -2.10 -2.41 -2.06; W -3.82 -0.66 -0.41; W -3.48 2.13 -0.45; W -0.41 -4.11 -0.42"}, "end of the exchange": {"nearest_neighbours_A": "1 W at 2.53, 1 W at 2.58, 1 W at 2.60, 1 W at 2.64, 1 W at 2.67, 1 W at 2.90, 1 W at 2.95, 1 W at 3.01", "height_over_the_clean_slab's_outermost_atom_A": -0.16, "most_displaced_atom_of_the_slab": "W, by 2.66 Å, with its neighbours 2 W at 2.51, 1 W at 2.53, 1 Ni at 2.64, 1 W at 2.92 Å", "place": "in the place of the atom that it pushed out", "adatom's_Bader_charge_e": -0.38, "adatom's_Hirshfeld_moment_muB": -0.06, "cell's_moment_muB": 12.03, "change_in_the_work_function_eV": -0.35, "atoms_around_the_adatom_A": "Ni 0.00 0.00 0.00; W -1.50 -1.49 -1.38; W 1.67 -1.48 -1.31; W -1.50 1.68 -1.30; W -1.53 -1.50 1.53; W 1.65 1.68 -1.27; W 0.08 0.10 -2.90; W -0.02 -2.94 0.15; W -3.00 -0.01 0.15; W 3.10 0.12 0.11; W -0.05 3.41 0.13"}}, "in_the_other_searches": {"RPBE": {"lowest site": {"place": "a fourfold hollow", "nearest_neighbours_A": "1 W at 2.55, 1 W at 2.56, 1 W at 2.59, 2 W at 2.60", "size_of_the_adatom's_moment_muB": 0.0}, "saddle of the easiest hop": {"place": "a bridge", "nearest_neighbours_A": "2 W at 2.40", "size_of_the_adatom's_moment_muB": 0.0}}}, "clean_surface": {"work_function_eV": {"r²SCAN+rVV10": 4.43, "PBEsol": 4.42, "RPBE": 4.17}, "top_layer's_d_band_centre_from_the_Fermi_level_eV": {"r²SCAN+rVV10": {"W": 0.11}}, "largest_Hirshfeld_moment_of_an_atom_muB": {"r²SCAN+rVV10": 0.46, "PBEsol": 0.0, "RPBE": 0.0}}, "free_atom": {"moment_muB": {"r²SCAN+rVV10": 2.0, "PBEsol": 2.0, "RPBE": 2.0}}, "notes_on_the_results": {"doubts": ["The separate search in RPBE gave a lower barrier for hopping in the easiest direction. Its saddle isn't quite r²SCAN+rVV10's, so the difference may be a missed path's, and not the functional's.", "For the clean slab, the program warned in r²SCAN+rVV10 that a lower electronic state was seen but not reached.", "The clean slab is magnetic in r²SCAN+rVV10 (up to 0.46 μB on an atom), but not in PBEsol and RPBE. That magnetism may be an error of the functional, which its values then carry."]}, "run_times": ["r²SCAN+rVV10 relaxation of a bulk metal in the DFT code (1 atoms): 9 s on 8 vCPUs (AMD EPYC).", "r²SCAN+rVV10 relaxation of a clean slab (96 atoms): 1,709 s on 16 vCPUs (AMD EPYC).", "search for sites and paths on the learned potential PET-OMat-S v1.0.0 (97 atoms): 225 s on 8 vCPUs (AMD EPYC).", "r²SCAN+rVV10 single points that steer the search in the DFT code, 9 runs (97 atoms): 202 to 2,898 s each on 16 vCPUs (AMD EPYC).", "search for sites and paths on the learned potential PET-OMat-S v1.0.0, corrected to the DFT points so far, 16 runs (97 atoms): 116 to 486 s each on 8 vCPUs (AMD EPYC, Intel Xeon).", "r²SCAN+rVV10 points that settle a minimum, and its search for lower states, in the DFT code, 2 runs (97 atoms): 1,279 to 1,800 s each on 16 vCPUs (AMD EPYC).", "r²SCAN+rVV10 points that settle a saddle, and its search for lower states, in the DFT code, 2 runs (97 atoms): 191 to 244 s each on one H100.", "r²SCAN+rVV10 points that settle a saddle, and its search for lower states, in the DFT code (97 atoms): 1,585 s on 16 vCPUs (AMD EPYC).", "r²SCAN+rVV10 single point of a clean slab, with the search for lower states, in the DFT code (96 atoms): 168 s on one H100.", "r²SCAN+rVV10 states of a free atom in the DFT code (1 atoms): 150 s on 8 vCPUs (AMD EPYC).", "r²SCAN+rVV10 single points for the adatom's vibrations in the DFT code (97 atoms): 1,190 s on 16 vCPUs (AMD EPYC).", "r²SCAN+rVV10 single points for the adatom's vibrations in the DFT code, 2 runs (97 atoms): 72 to 79 s each on one H100.", "PBEsol relaxation of a bulk metal in the DFT code (1 atoms): 8 s on 8 vCPUs (AMD EPYC).", "PBEsol relaxation of a clean slab, 2 runs (96 atoms): 51 to 537 s each on 16 vCPUs (AMD EPYC).", "PBEsol single point of a clean slab, with the search for lower states, in the DFT code (96 atoms): 509 s on 16 vCPUs (AMD EPYC).", "PBEsol states of a free atom in the DFT code (1 atoms): 58 s on 8 vCPUs (AMD EPYC).", "PBEsol points that settle a minimum, and its search for lower states, in the DFT code (97 atoms): 609 s on 16 vCPUs (AMD EPYC).", "PBEsol points that settle a saddle, and its search for lower states, in the DFT code, 2 runs (97 atoms): 50 to 167 s each on one H100.", "PBEsol points that settle a saddle, and its search for lower states, in the DFT code (97 atoms): 544 s on 16 vCPUs (AMD EPYC).", "RPBE relaxation of a bulk metal in the DFT code (1 atoms): 7 s on 8 vCPUs (AMD EPYC).", "RPBE relaxation of a clean slab, 2 runs (96 atoms): 40 to 506 s each on 16 vCPUs (AMD EPYC).", "RPBE single point of a clean slab, with the search for lower states, in the DFT code (96 atoms): 444 s on 16 vCPUs (AMD EPYC).", "RPBE states of a free atom in the DFT code (1 atoms): 18 s on 8 vCPUs (AMD EPYC).", "RPBE points that settle a minimum, and its search for lower states, in the DFT code (97 atoms): 617 s on 16 vCPUs (AMD EPYC).", "RPBE points that settle a saddle, and its search for lower states, in the DFT code, 8 runs (97 atoms): 52 to 187 s each on one H100.", "RPBE points that settle a saddle, and its search for lower states, in the DFT code (97 atoms): 1,155 s on 16 vCPUs (AMD EPYC).", "RPBE single points that steer the search in the DFT code, 6 runs (97 atoms): 10 to 25 s each on one H100.", "RPBE points that settle a minimum, and its search for lower states, in the DFT code, 3 runs (97 atoms): 48 to 65 s each on one H100.", "r²SCAN+rVV10 single points that steer the search in the DFT code (97 atoms): 26 s on one H100."]}